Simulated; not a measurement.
{"formula": "Pt3Bi4Te2", "space_group": "P31m", "property": "electric field gradients and quadrupole couplings", "method": {"name": "r²SCAN+rVV10", "program": "dft", "known_error": "These runs use's own PAW data, which differ from the ground state's."}, "notes": ["Spin–orbit coupling is left out, which can move the gradients at and beside Pt, Bi and Te. In our tests it moved some heavy elements' by next to nothing, and Bi's in Bi₂Se₃ by over half.", "We haven't compared a gradient at Pt with measurement, so the known error doesn't cover it."], "caution": "Some of these results are doubtful; see the notes after them.", "structure": {"cell": {"a": 7.07, "c": 5.463}, "sites": [["Pt", "3c", 0.3393, 0, 0], ["Bi", "1a", 0, 0, 0.2545], ["Bi", "3c", 0.6788, 0, 0.7325], ["Te", "2b", "1/3", "2/3", 0.2402]], "relaxed_in": "r²SCAN+rVV10", "starting_structure": "a calculated one, made by putting other elements into a structure from the Materials Project or the Crystallography Open Database and relaxing it with the learned potential PET-OMat"}, "values": {"sites": {"Pt": {"Vzz_1e21_V_per_m2": 10.1, "asymmetry": 0.3}, "Bi1": {"Vzz_1e21_V_per_m2": 5.29, "asymmetry": 0.0, "Vzz_axis": "along c", "isotope": "209Bi", "quadrupole_coupling_size_MHz": 54.0, "highest_NQR_line_MHz": 9.0}, "Bi2": {"Vzz_1e21_V_per_m2": 13.0, "asymmetry": 0.14, "Vzz_axis": "at 85° to its shortest bond (to Pt)", "isotope": "209Bi", "quadrupole_coupling_size_MHz": 133, "highest_NQR_line_MHz": 22.1}, "Te": {"Vzz_1e21_V_per_m2": -4.49, "asymmetry": 0.0}}}, "ground_state": {"method": "r²SCAN+rVV10", "program": "dft", "energy_above_hull_meV_per_atom": 27, "magnetic_order": "none"}, "notes_on_the_results": {"notes": ["The gradients are for atoms at rest. Vzz is the tensor's principal value of largest size. A coupling is the size of eQVzz/h, for the isotope's tabulated quadrupole moment Q (Stone, IAEA, INDC(NDS)-0833, 2021, and for Bi arXiv:2503.19488). A site's number counts its element's sites in the structure's order.", "By Löwdin's projections in the DFT code, Bi1's p orbital along the axis of Vzz holds 1.01 electrons, and the two across it 1.04 each on average; Bi2's p orbital along the axis of Vzz holds 1.00 electrons, and the two across it 1.04 each on average. These counts move charge from anions to cations, so they compare only between sites with like neighbours, and to about 0.03 electron. In our tests an imbalance of under 0.2 electron followed the gradient poorly.", "The gradient at Pt is what is left of large parts that cancel.", "At Pt and Te, a coarser mesh of k-points may change the gradient by up to a quarter, or by 0.04 × 10²¹ V/m² where it is small."]}, "run_times": {"this_property": ["r²SCAN+rVV10 single point with electric field gradients (9 atoms, 2,160 k-points): 4.8 min on 4 vCPUs (Intel Xeon).", "r²SCAN+rVV10 single point with electric field gradients on a coarser k-mesh as a check (9 atoms, 972 k-points): 1.7 min on 4 vCPUs (Intel Xeon).", "r²SCAN+rVV10 single point (9 atoms, 441 k-points): 56 s on 4 vCPUs (AMD EPYC).", "Together these used 30 vCPU-minutes."]}}